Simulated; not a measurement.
{"formula": "Ni3RuAl4", "space_group": "P4/mmm", "property": "optical response and colour of a metal", "method": {"name": "r²SCAN", "program": "dft", "known_error": "In our tests on 21 metals, its reflectance near 633 nm missed the measured one by 4 percentage points in the median, but by 19 to 28 in copper, TiN and AuAl₂, and in an earlier test by 38 in VN."}, "notes": ["The spectrum is that of independent particles, without local fields or spin–orbit coupling. The free electrons' damping isn't calculated, but taken as 0.1 eV. The transitions between bands are smeared by 0.1 eV, and their lifetimes, which would smooth peaks and dips, are left out.", "A reflectance is a flat surface's at normal incidence, and the colour is that of its mirror reflection in daylight. They and ε are means over polarisations. The film is free-standing and has that mean ε, and the sunlight is AM1.5G. The sphere is far smaller than the wavelength, and a value for a range is a mean over photon energy. The dip is the lowest clear local minimum from 390 to 750 nm, and its place is only rough.", "The lowest plasmon is taken as the first energy at which ε₁ rises through zero with an ε₂ under 2, or under 5 if that zero is sharp. The strongest peak of energy loss can lie far higher. Over 8 eV ε₁ often grazes zero, so the plasmon can be many eV wide, and another zero could have counted. Its energy hasn't been tested against measurement."], "values": {"unscreened_plasma_energy_of_free_electrons_eV": 5.41, "least_unscreened_plasma_energy_over_polarisations_eV": 3.72, "polarisation_of_plasmon_and_onset": "across c", "lowest_plasmon_eV": 20.19, "interband_onset_eV": null, "reflectance_percent": {"450 nm": 47, "550 nm": 51, "633 nm": 47, "650 nm": 46}, "permittivity_at_633_nm": {"ε1": 0.43, "ε2": 14}, "dip_in_reflectance": {"wavelength_nm": 660, "reflectance_percent": 46}, "interband_ε2": {"0.5 eV": 50, "0.75 eV": 34, "1 eV": 29, "1.25 eV": 19, "1.5 eV": 12, "2 eV": 14, "3 eV": 6.3, "5 eV": 8.4}, "colour_CIELAB": {"L*": 76, "a*": -5, "b*": 4, "C*": 6}, "sunlight_absorbed_by_an_opaque_piece_percent": 41, "daylight_through_a_10_nm_film_percent": 31, "width_of_hyperbolic_range_eV": 0.0, "absorption_of_a_small_sphere_in_water_um2_per_um3": {"400 to 700 nm": 23, "700 to 1350 nm": 7.3}, "mean_interband_ε2_from_800_to_2500_nm": 27}, "structure": {"cell": {"a": 2.959, "c": 11.138}, "sites": [["Ni", "1a", 0, 0, 0], ["Ni", "2g", 0, 0, 0.2422], ["Ru", "1b", 0, 0, 0.5], ["Al", "2h", 0.5, 0.5, 0.1228], ["Al", "2h", 0.5, 0.5, 0.3724]], "relaxed_in": "r²SCAN", "starting_structure": "a calculated one from the Alexandria database"}, "ground_state": {"method": "r²SCAN", "program": "dft", "energy_above_hull_meV_per_atom": 32, "magnetic_order": "none"}, "notes_on_the_results": {"notes": ["The free electrons' plasma energy is 5.41 eV (6.1 across c and 3.7 along c). The plasmon is given for light polarised across c, where the crystal conducts best. That polarisation's ε₁ first rises through zero at 3.16 eV, but with an ε₂ of 6.3 that is too damped to count as a plasmon. The lowest zero that is sharp, or has little loss, is the plasmon at 20.19 eV.", "Up to 8 eV, the mean ε₂ of the transitions between bands has local peaks of 15 at 2.2 eV and 11 at 4.5 eV. For light polarised across c, the ε₂ of the transitions between bands is already over 1 at 0.3 eV, the lowest energy that is looked at, so no onset is given. A clear window, in which it stays under 1 just above the plasmon, is looked for only where the plasmon lies under 5 eV.", "At 633 nm, by axis, ε is −1.2 + 14i across c and 3.6 + 12i along c. Depending on the polarisation, it reflects 50% across c and 41% along c, a contrast of 8 points by the unrounded values.", "Between 0.5 and 5 eV, a small sphere of it in water absorbs with its most prominent peak at 2.88 eV, where its cross-section for each volume is 37 μm² per μm³ and ε is −2.4 + 8.0i for the polarisation that absorbs most. The sphere's plasmon needs ε₁ near −3.5 and a small ε₂.", "From 1.71 eV to 2.56 eV, ε₁ is negative for one polarisation and positive for another, and that is the widest of several such stretches. But to count as hyperbolic it has to be larger in size than ε₂ in both, and no such range is 0.05 eV wide. Within that stretch it comes nearest at 1.84 eV, where ε is −3.0 + 12i across c and 2.6 + 11i along c."]}, "run_times": {"this_property": ["r²SCAN single point with independent-particle optics (8 atoms, 676 k-points, 338-point k-mesh for the optics, 95 bands, k·p interpolation between the k-points): 84 s on 4 vCPUs (AMD EPYC)."]}}